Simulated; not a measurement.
{"formula": "Cs5Np2F12", "space_group": "P-1", "property": "electric field gradients and quadrupole couplings", "method": {"name": "r²SCAN+U (U = 1 eV on Np)", "program": "dft", "known_error": "In our tests on 74 crystals, none a known magnet or with a U, 83 quadrupole couplings lay typically 10% from the measured ones, but small ones can be far off, and in four salts with nearly degenerate d orbitals Fe's Mössbauer splittings were mostly 1.6 to 3 times too large."}, "notes": ["The gradients are for atoms at rest. Vzz is the tensor's principal value of largest size. A coupling is the size of eQVzz/h, for the isotope's tabulated quadrupole moment Q (Stone, IAEA, INDC(NDS)-0833, 2021). A site's number counts its element's sites in the structure's order.", "Spin–orbit coupling is left out, which can move the gradients at and beside Np. In our tests it moved some heavy elements' by next to nothing, and Bi's in Bi₂Se₃ by over half.", "The gradients are those of the magnetic state, whose order, uneven filling of the orbitals or slight distortion can give a site a gradient or an asymmetry that the structure's symmetry forbids. Where it makes a site's atoms differ, the largest is given. An NQR line leaves out the hyperfine field of that order, which would split it.", "The remaining notes are on the crystal's structure and ground state.", "The ground state's moments on neptunium are the spins alone, without the orbital moments that spin–orbit coupling brings. The real moments on neptunium, and their order, may be quite different, or they may vanish.", "r²SCAN+U can choose the wrong magnetic order, or give one to a crystal that really has none."], "caution": "Some of these results are doubtful; see the notes after them.", "values": {"sites": {"Cs1": {"Vzz_1e21_V_per_m2": -24.8, "asymmetry": 0.78, "Vzz_axis": "towards a neighbouring F", "isotope": "133Cs", "quadrupole_coupling_size_MHz": 2.06, "highest_NQR_line_MHz": 0.413}, "Cs2": {"Vzz_1e21_V_per_m2": -10.3, "asymmetry": 0.37, "Vzz_axis": "at 16° to its shortest bond (to F)", "isotope": "133Cs", "quadrupole_coupling_size_MHz": 0.858, "highest_NQR_line_MHz": 0.181}, "Cs3": {"Vzz_1e21_V_per_m2": -14.7, "asymmetry": 0.77, "Vzz_axis": "towards a neighbouring F", "isotope": "133Cs", "quadrupole_coupling_size_MHz": 1.22, "highest_NQR_line_MHz": 0.245}, "Np": {"Vzz_1e21_V_per_m2": null}, "F1": {"Vzz_1e21_V_per_m2": 2.27, "asymmetry": 0.95}, "F2": {"Vzz_1e21_V_per_m2": 2.6, "asymmetry": 0.88}, "F3": {"Vzz_1e21_V_per_m2": 2.82, "asymmetry": 0.76}, "F4": {"Vzz_1e21_V_per_m2": 2.53, "asymmetry": 0.79}, "F5": {"Vzz_1e21_V_per_m2": 3.22, "asymmetry": 0.49}, "F6": {"Vzz_1e21_V_per_m2": 3.45, "asymmetry": 0.38}}}, "structure": {"cell": {"a": 7.892, "b": 8.186, "c": 8.192, "alpha": 119.64, "beta": 108.49, "gamma": 94.22}, "sites": [["Cs", "1a", 0, 0, 0], ["Cs", "2i", 0.0384, 0.6277, 0.3051], ["Cs", "2i", 0.446, 0.2419, 0.4846], ["Np", "2i", 0.4963, 0.7507, 0.0019], ["F", "2i", 0.2722, 0.7508, 0.1275], ["F", "2i", 0.2933, 0.6192, 0.6667], ["F", "2i", 0.2966, 0.3619, 0.1507], ["F", "2i", 0.3152, 0.0187, 0.6624], ["F", "2i", 0.3545, 0.4065, 0.8377], ["F", "2i", 0.3609, 0.0114, 0.0379]], "relaxed_in": "r²SCAN+U (U = 1 eV on Np)", "starting_structure": "a calculated one from the Alexandria database"}, "ground_state": {"method": "r²SCAN+U", "program": "dft", "energy_above_hull_meV_per_atom": 22, "magnetic_order": "ferromagnetic", "kind_of_order_is_decided_in_this_method": false}, "notes_on_the_results": {"notes": ["In 10²¹ V/m², Vzz comes out as −16.5 (asymmetry 0.44) at Np. That isn't given as a value, since the f shell may be partly filled, and this calculation can't be relied on for which of its orbitals are filled.", "At F1, F2, F3, F4, F5 and F6, a coarser mesh of k-points may change the gradient by up to a quarter, or by 0.04 × 10²¹ V/m² where it is small.", "Where the asymmetry is near 1, Vzz's sign and axis say little.", "The remaining notes are on the crystal's structure and ground state.", "The crystal's relaxation moved far from the starting structure.", "The crystal's relaxation began in space group C2/m with 19 atoms in the primitive cell, and didn't keep that symmetry.", "The magnetic order is undecided, since the lowest states are too close to rank with confidence.", "The electrons with a U may settle in several states, and this is the lowest that a search found in this cell. An order of f orbitals can distort a crystal far more here than it really does.", "The crystal comes out as a metal with its U, which suits insulators: a U favours moments, and an order of charges or orbitals that would open a gap can be missed."]}, "run_times": {"this_property": ["r²SCAN+U single point with electric field gradients, 2 runs (19 atoms, spin-polarised): 78 s (216 k-points) and 7.6 min (504 k-points) on 16 vCPUs."]}}